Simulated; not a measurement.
{"formula": "Bi2S3", "space_group": "R-3c", "property": "band gap", "method": {"name": "HSE06, without phonons or spin–orbit coupling, but for the values that name the coupling", "program": "dft", "known_error": "In our tests on 56 compounds of Tl, Pb or Bi, HSE06 without spin–orbit coupling missed the measured gap by 0.5 eV on average, and was usually too wide."}, "notes": ["HSE06's band edges were sought on its k-mesh, at points where the ground state's bands lie at or near their edges, and where its own levels pointed to a narrower gap. So a place that symmetry doesn't fix is usually taken from those bands, and is only rough.", "The change that spin–orbit coupling makes to the gap is from HSE06 made self-consistent with it.", "The gap with the coupling is the one to compare with measurement.", "In our tests on 16 gaps under 4 eV, HSE06 with the coupling was 0.2 eV narrower than measured on average, and it can be 1 eV narrower in an ionic crystal.", "Coordinates of k are in the reciprocal axes of the conventional cell."], "structure": {"cell": {"a": 7.13, "c": 18.655}, "sites": [["Bi", "12c", 0, 0, 0.1493], ["S", "18e", 0.2929, 0, 0.25]], "relaxed_in": "r²SCAN+rVV10", "starting_structure": "a calculated one from the Open Quantum Materials Database"}, "values": {"band_gap_eV": 1.47, "gap_type": "indirect", "valence_top_at": "near k = (0, 0, 0.51)", "conduction_bottom_at": "near k = (0.23, 0.23, 0)", "least_direct_gap_eV": 1.79, "least_direct_gap_at": "near k = (0.07, 0, 0.57)", "band_gap_with_spin_orbit_eV": 0.85, "least_direct_gap_with_spin_orbit_eV": 0.92}, "measured": ["Measured on Bi2S3 (Pnma): band gap 1.3 eV (298 K).", "Measured on Bi2S3 (Pnma): band gap 1.28 eV.", "Measured on Bi2S3 (Pnma): band gap 1.3 eV (direct).", "Measured on Bi2S3 (Pnma): smallest direct gap 1.7 eV (electrodeposited film)."], "ground_state": {"method": "r²SCAN+rVV10", "program": "dft", "energy_above_hull_meV_per_atom": 62, "band_gap_eV": 1.19, "band_gap_with_spin_orbit_eV": 0.65, "magnetic_order": "none"}, "notes_on_the_results": {"notes": ["The remaining notes are on the crystal's structure and ground state.", "The crystal lies 62 meV per atom above another structure of this formula, a measured one (COD 9003474) in space group Pnma."]}, "run_times": {"this_property": ["HSE06 single point with band energies, 2 runs (10 atoms): 15 s (16 k-points, bands at 4 k-points) and 36 s (4×4×4 k-mesh, bands at 6 k-points) on 16 vCPUs (AMD EPYC).", "HSE06+SOC single point with band energies (10 atoms, 16 k-points, bands at 4 k-points): 1.7 min on 16 vCPUs (AMD EPYC).", "Together these used 41 vCPU-minutes."]}}